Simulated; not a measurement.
{"formula": "Fe2MnSi", "space_group": "Fm-3m", "property": "relaxed structure and ground state", "method": {"name": "PBE", "program": "VASP 6.6.1", "in_general": "The crystal is relaxed with density functional theory in VASP, a plane-wave PAW code, using PBE, a GGA functional, with spin. DFT starts from a learned potential's guess (PET-MAD or PET-OMat) where that lies near the starting structure, and from the starting structure too where the guess goes far. A few collinear magnetic orders are tried wherever a moment survives, and the relaxation keeps the starting symmetry unless such an order lowers it. All this is at 0 K, for perfectly ordered crystals, without zero-point energy, spin–orbit coupling, a Hubbard U or long-range dispersion forces. VASP gives the energies, forces and stresses, and our own optimiser moves the atoms and the cell, with the stress corrected for the finite cutoff."}, "caution": "Some of these results are doubtful; see the notes after them.", "values": {"volume_Å3_per_atom": 10.91, "density_g_per_cm3": 7.41, "formation_energy_eV_per_atom": -0.336, "band_gap_eV": 0.0, "magnetic_order": "antiferromagnetic", "net_spin_moment_μB_per_formula_unit": 0.0, "largest_atomic_spin_moment_μB": 2.45}, "structure": {"cell": {"a": 5.589}, "sites": [["Fe", "8c", 0.25, 0.25, 0.25], ["Mn", "4a", 0, 0, 0], ["Si", "4b", 0.5, 0.5, 0.5]], "relaxed_in": "PBE", "starting_structure": "a calculated one from the Materials Project", "before_relaxation": {"space_group": "Fm-3m", "cell": {"a": 5.547}, "sites": [["Fe", "8c", 0.25, 0.25, 0.25], ["Mn", "4a", 0, 0, 0], ["Si", "4b", 0.5, 0.5, 0.5]]}}, "notes_on_the_results": {"notes": ["Relaxed Fe₂MnSi: space group Fm-3m, 4 atoms in the primitive cell, 10.91 Å³ per atom, 7.41 g/cm³", "Neighbours: Fe has 4 Mn at 2.42 Å, 4 Si at 2.42 Å and 6 Fe at 2.79 Å. Mn has 8 Fe at 2.42 Å and 6 Si at 2.79 Å. Si has 8 Fe at 2.42 Å and 6 Mn at 2.79 Å. The shortest Mn–Mn distance is 3.95 Å and Si–Si 3.95 Å.", "Formation energy: −0.336 eV per atom, from ferromagnetic bcc Fe (space group Im-3m), α-Mn (space group I-43m, taken as ferrimagnetic, unlike the real metal) and Si (space group Fd-3m).", "Magnetism: antiferromagnetic, with no net moment. Spins are opposed in 1/4 of the Fe–Mn pairs at 2.42 Å and in half of the Fe–Fe pairs at 2.79 Å. The moments within atomic spheres, whose radii are about 0.4 of each atom's shortest bond and so grow with it, are Fe ±0.58, Mn ±2.45 μB.", "This is the lowest state found from 14 collinear starts. On the structure relaxed from parallel spins, rougher runs with fewer k-points give the states these energies in meV per Fe or Mn atom, by the share of Mn–Mn pairs that are opposed: this order (half at 3.95 Å and all at 5.59 Å), −7.1; parallel, 0; half at 3.95 Å and 2/3 at 5.59 Å, +12.6; 2/3 at 3.95 Å and none at 5.59 Å, +28. With each relaxed and with the full k-points, this state lies 11.0 meV per Fe or Mn atom below parallel spins. The list leaves out the state without moments, which lies at +310.", "This order shifts atoms by up to 0.02 Å, which is averaged out in the structure above.", "Band gap (PBE): none, so it is a metal. The density of states at the Fermi level, averaged over about 0.1 eV, is 0.79 per eV per atom."]}, "run_times": {"this_calculation": ["VASP, PBE single point, 18 runs: from 13 s (4 atoms, 5×5×5 k-mesh, spin-polarised, light settings) to 7.2 min (4 atoms, 8×8×8 k-mesh, spin-polarised, light settings) on 16 vCPUs, summing to 26 min.", "VASP, PBE single point (16 atoms, 128 k-points, spin-polarised, light settings): 3.4 min on 32 vCPUs (AMD EPYC).", "The learned potential PET-OMat, finite-difference Hessian to precondition DFT's relaxation, 7 runs: from 7 s (4 atoms) to 8 s (8 atoms) on 4 vCPUs (Intel Xeon), summing to 52 s.", "VASP, PBE relaxation, 7 runs (spin-polarised): from 45 s (4 atoms, 14×14×14 k-mesh, 1 step) to 4.7 min (8 atoms, 245 k-points, 7 steps) on 16 vCPUs, summing to 17 min.", "VASP, PBE single point with band energies (8 atoms, 1,372 k-points, bands at 150 k-points, spin-polarised): 4.8 min on 16 vCPUs (Intel Xeon).", "Together these used 15 vCPU-hours."]}}